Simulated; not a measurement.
{"formula": "Zr3Pt2", "space_group": "P4/mbm", "property": "orbital make-up of the electronic states", "method": {"name": "r²SCAN, with Löwdin's projections of the states", "program": "our DFT code", "known_error": "In our tests on 61 crystals, our DFT code and VASP agreed within 0.05 eV on a centre and 1 point on a share nine times in ten, but another choice of orbitals often changes a share by 10 to 60% of itself, and typically moves a centre by 0.1 eV, or by 0.3 for an early metal's d and 0.7 for a metal's p."}, "notes": ["Our DFT code projects the states on free atoms' orbitals, made orthogonal by Löwdin's method, and our own script averages over energy, so counts and shares are approximate.", "A shell's centre is the mean energy of the middle 80% of its filled states, over all its element's atoms, and its marks are the means around their 10% and 90% points. Its count includes its share of the bonds, so a formally empty shell has one too.", "Energies are from the Fermi level, and states are counted down to −12 eV, or −17 for Zr 4d. A shell may have gaps between its marks, so its centre is a mean and needn't be a level. Weight in a distant band can pull a mark far out, and the centre too.", "Densities of states are of both spins, and are converged to about 5%, except beside narrow peaks and in dips. Those at the Fermi level are averaged over about 0.1 eV, so beside a steep edge they take in its tail.", "The rest of the states lies in shells that aren't named, such as most elements' outer s, or in no orbital, as between the atoms. Most metals' empty p shells aren't projected on, so their neighbours' counts and shares take in part of that weight.", "These states are calculated without spin–orbit coupling, which would split Pt 5d."], "structure": {"cell": {"a": 7.622, "c": 3.428}, "sites": [["Zr", "2a", 0, 0, 0], ["Zr", "4h", 0.168, 0.668, 0.5], ["Pt", "4g", 0.3693, 0.8693, 0]], "relaxed_in": "r²SCAN", "starting_structure": "a calculated one from the Alexandria database"}, "values": {"filled_shells": {"Zr 4d": {"electrons_per_atom": 3.0, "centre_eV": -2.2, "lower_mark_eV": -5.1, "upper_mark_eV": -0.3}, "Pt 5d": {"electrons_per_atom": 8.8, "centre_eV": -4.04, "lower_mark_eV": -5.2, "upper_mark_eV": -2.6}}, "states_at_the_fermi_level_per_eV_per_atom": 0.97, "mean_states_per_eV_per_atom_in_ranges_from_the_fermi_level": {"−1.5 to 0 eV": 0.8, "−0.3 to 0 eV": 0.82, "0 to 0.3 eV": 0.88, "0 to 1.5 eV": 1.02}, "shares_at_the_fermi_level_percent": {"Zr 4d": 72, "Pt 5d": 10, "the rest": 18}, "states_at_the_fermi_level_per_eV_per_atom_of_its_element": {"Zr 4d": 1.16, "Pt 5d": 0.23}}, "ground_state": {"method": "r²SCAN", "program": "our DFT code", "energy_above_hull_meV_per_atom": 55, "magnetic_order": "none"}, "notes_on_the_results": {"notes": ["Within 1.5 eV of the Fermi level the density of states, per eV and atom and averaged over about 0.1 eV, is highest (1.22) at +0.70 eV. Within 1.5 eV of the Fermi level it is lowest (0.38) at −1.35 eV."]}, "run_times": {"this_property": ["Our DFT code, r²SCAN single point with density of states (10 atoms, 250 k-points, 1,539-point k-mesh for the density of states): 18 s on 16 vCPUs (AMD EPYC)."]}}